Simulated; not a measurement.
{"formula": "TlRe3S4Cl2", "space_group": "P-1", "property": "effective masses", "method": {"name": "r²SCAN+rVV10 without spin–orbit coupling or phonons, as the bare bands' conductivity masses, averaged over each edge's carriers at 300 K", "program": "The DFT code and BoltzTraP2 26.3.1"}, "notes": ["A carrier's mass is the harmonic mean over directions.", "The distance to the next band is the least at one k-point, among the states within 0.1 eV of the edge.", "Spin–orbit coupling on its heavy atoms can change the masses markedly.", "Values are capped at 50 mₑ. A heavier mass is only rough, and the interpolation's noise can make it far too light.", "Coordinates of k are in the reciprocal axes of the conventional cell.", "The remaining notes are on the crystal's structure and ground state.", "The gap in r²SCAN+rVV10 is typically 20 to 30% too narrow, by our tests."], "caution": "Some of these results are doubtful; see the notes after them.", "structure": {"cell": {"a": 6.361, "b": 8.745, "c": 16.317, "alpha": 94.76, "beta": 92.77, "gamma": 96.38}, "sites": [["Tl", "2i", 0.0342, 0.4927, 0.3527], ["Tl", "2i", 0.4558, -0.0026, 0.1677], ["Re", "2i", 0.0384, 0.3101, 0.9489], ["Re", "2i", 0.0775, 0.5943, 0.9078], ["Re", "2i", 0.2245, 0.9234, 0.5047], ["Re", "2i", 0.2752, 0.5256, 0.0397], ["Re", "2i", 0.429, 0.1076, 0.4124], ["Re", "2i", 0.4602, 0.1648, 0.5734], ["S", "2i", 0.1467, 0.1962, 0.4903], ["S", "2i", 0.1515, 0.6127, 0.1698], ["S", "2i", 0.2127, 0.8745, 0.3573], ["S", "2i", 0.2211, 0.2646, 0.0753], ["S", "2i", 0.2692, 0.9807, 0.6514], ["S", "2i", 0.2935, 0.7851, -0.0008], ["S", "2i", 0.3433, 0.6756, 0.5188], ["S", "2i", 0.3573, 0.4313, 0.8974], ["Cl", "2i", 0.0783, 0.0651, 0.8786], ["Cl", "2i", 0.1876, 0.7154, 0.7881], ["Cl", "2i", 0.3257, 0.243, 0.2981], ["Cl", "2i", 0.4116, 0.3761, 0.671]], "relaxed_in": "r²SCAN+rVV10", "starting_structure": "a calculated one from the Materials Project"}, "values": {"electron_mass_mₑ": 3.4, "electron_masses_by_direction_mₑ": {"along a": 1.2, "at 22° from b": 21, "at 7° from [011]": "over 50"}, "electron_density_of_states_mass_mₑ": 4.2, "effective_density_of_conduction_states_at_300_K_per_cm3": 2.2e+20, "conduction_bottom_at": "zone-boundary point k = (0.5, −0.5, 0)", "distance_to_the_next_conduction_band_eV": 0.15, "hole_mass_mₑ": 5.1, "hole_masses_by_direction_mₑ": {"along a": 1.9, "normal to the ac plane": 16, "at 3° from c": "over 50"}, "hole_density_of_states_mass_mₑ": 6.1, "effective_density_of_valence_states_at_300_K_per_cm3": 3.8e+20, "valence_top_at": "zone-boundary point k = (0, 0.5, −0.5)", "distance_to_the_next_valence_band_eV": 0.0}, "ground_state": {"method": "r²SCAN+rVV10", "program": "dft", "energy_above_hull_meV_per_atom": 0, "magnetic_order": "none"}, "notes_on_the_results": {"notes": ["Electrons, whose edge lies at the zone-boundary point k = (0.5, −0.5, 0): 1.22 mₑ along a, 20.7 at 22° from b and 59 at 7° from [011], with a harmonic mean of 3.38. Their density-of-states mass, with all bands and valleys, is 4.23 mₑ. At the edge's own wavevector, the next band lies 0.19 eV higher. Among the states within 0.1 eV of the edge, that vertical distance falls to about 0.15 eV.", "Holes, whose edge lies at the zone-boundary point k = (0, 0.5, −0.5): 1.94 mₑ along a, 15.9 normal to the ac plane and 77 at 3° from c, with a harmonic mean of 5.08. Their density-of-states mass, with all bands and valleys, is 6.12 mₑ. At the edge's own wavevector, the next band lies 0.13 eV lower. Among the states within 0.1 eV of the edge, that vertical distance falls to zero.", "A check of the slopes at some points suggests that the interpolation makes the holes about 11% too heavy."], "on_the_method": {"known_error": "We have no test on bands as narrow as its electrons' and holes', whose masses depend strongly on the functional, and whose real carriers often hop as small polarons."}}, "run_times": {"this_property": ["r²SCAN+rVV10 single point with band energies, 5 runs (40 atoms, 12 k-points): from 16 s (bands at 36 k-points) to 2.4 min (bands at 320 k-points) on 16 vCPUs (AMD EPYC), summing to 6.7 min.", "BoltzTraP2, band interpolation and Boltzmann transport (40 atoms, 12 bands, 522 irreducible k-points): 6 s on 4 vCPUs (AMD EPYC).", "Together these used 1.8 vCPU-hours."]}}